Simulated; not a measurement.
{"formula": "SrMnNpO5", "space_group": "P-1", "property": "Mössbauer parameters", "of": {"nucleus": "237Np"}, "method": {"name": "r²SCAN", "program": "dft", "known_error": "In our tests its isomer shifts missed 6 measured ones by 6 mm/s on average, of a range of 92."}, "notes": ["The parameters are for atoms at rest. They are calculated with harder PAW data than usual. Velocities are for the γ ray of 59.54 keV. They are calculated without the U, on the structure and in the magnetic order that r²SCAN+U gave. The coupling is eQVzz, for the ground level's tabulated quadrupole moment Q of +3886 mb (Stone, IAEA, INDC(NDS)-0833, 2021). A site's number counts its element's sites in the structure's order.", "The isomer shift is against NpAl₂, from the density at the nucleus by a straight line that is fitted to the measured shifts of 6 sites. So few sites, of which only one is in a metal, make the known error itself unsure. The one of Np(VI) was missed by 16 mm/s when it was left out of the fit. We haven't compared this nucleus's calculated couplings with measured ones.", "Spin–orbit coupling is left out, which can move the gradients at and beside Np. In our tests it moved some heavy elements' by next to nothing, and Bi's in Bi₂Se₃ by over half.", "The gradients are those of the magnetic state, whose order, uneven filling of the orbitals or slight distortion can give a site a gradient or an asymmetry that the structure's symmetry forbids.", "The line was fitted to shifts from −57 to +35 mm/s, so one outside that range may be further off.", "The remaining notes are on the crystal's structure and ground state.", "The ground state's moments on neptunium are the spins alone, without the orbital moments that spin–orbit coupling brings. The real moments on neptunium, and their order, may be quite different, or they may vanish.", "In our tests on oxides, the gap in r²SCAN with a U missed measured ones by 0.5 eV on average, and was about as often too wide as too narrow.", "With spin–orbit coupling a gap in r²SCAN+U is usually too narrow, so it needn't be nearer the real one than the gap without.", "r²SCAN+U can choose the wrong magnetic order, or give one to a crystal that really has none."], "caution": "The crystal's structure or ground state is in some doubt; see the notes after the results.", "values": {"sites": {"Np1": {"isomer_shift_mm_per_s": -59, "quadrupole_coupling_mm_per_s": null}, "Np2": {"isomer_shift_mm_per_s": -57, "quadrupole_coupling_mm_per_s": null}}, "mean_isomer_shift_mm_per_s": -58}, "structure": {"cell": {"a": 5.71, "b": 6.22, "c": 7.91, "alpha": 106.21, "beta": 98.67, "gamma": 110.33}, "sites": [["Sr", "2i", 0.3497, 0.6785, 0.1918], ["Mn", "2i", 0.3333, 0.6942, 0.7418], ["Np", "1a", 0, 0, 0], ["Np", "1b", 0, 0, 0.5], ["O", "2i", 0.0718, 0.6943, 0.8904], ["O", "2i", 0.1336, 0.9731, 0.2509], ["O", "2i", 0.2716, 0.3459, 0.6185], ["O", "2i", 0.2746, 0.8926, 0.5931], ["O", "2i", 0.3763, 0.2422, 0.0376]], "relaxed_in": "r²SCAN+U (U = 1.7 eV on Mn and 1 eV on Np)", "starting_structure": "a calculated one from the Alexandria database"}, "ground_state": {"method": "r²SCAN+U", "program": "dft", "energy_above_hull_meV_per_atom": 85, "magnetic_order": "ferromagnetic"}, "notes_on_the_results": {"notes": ["At Np1 the calculation gives a quadrupole coupling eQVzz of +63.45 mm/s, from Vzz = +32.4 at 53° to its shortest bond (to O) and η = 0.43, with Vzz in 10²¹ V/m².", "At Np2 the calculation gives a quadrupole coupling eQVzz of −24.57 mm/s, from Vzz = −12.6 at 56° to its shortest bond (to O) and η = 0.83, with Vzz in 10²¹ V/m².", "No quadrupole coupling is given as a value, since the f shell may be partly filled, and this calculation can't be relied on for which of its orbitals are filled.", "No hyperfine field is given, since at Np it usually comes mostly from the 5f electrons' orbital moment, which needs spin–orbit coupling.", "The remaining notes are on the crystal's structure and ground state.", "The crystal's relaxation began in space group C2/c with 16 atoms in the primitive cell, and didn't keep that symmetry.", "The gap depends on the magnetic order: on the k-points of the final runs in r²SCAN+U, an order with opposed spins at +9.5 meV per Mn or Np atom has a gap about 0.4 eV wider than the given order's.", "The electrons with a U may settle in several states, and this is the lowest that a search found in this cell. An order of f orbitals can distort a crystal far more here than it really does."]}, "run_times": {"this_property": ["r²SCAN single point, 2 runs (32 atoms, spin-polarised): 55 s (24 k-points) and 2.0 min (90 k-points) on 16 vCPUs (Intel Xeon).", "r²SCAN single point with electric field gradients (32 atoms, 90 k-points, spin-polarised, 800 eV cutoff): 4.6 min on 16 vCPUs (Intel Xeon).", "Together these used 2.0 vCPU-hours."]}}